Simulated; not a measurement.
{"formula": "VNiPd", "space_group": "Pmmm", "property": "electric field gradients and quadrupole couplings", "method": {"name": "r²SCAN", "program": "our DFT code", "known_error": "In our tests on 74 crystals, none a known magnet or with a U, 83 quadrupole couplings lay typically 10% from the measured ones, but small ones can be far off, and in four salts with nearly degenerate d orbitals Fe's Mössbauer splittings were mostly 1.6 to 3 times too large."}, "notes": ["The gradients are for atoms at rest. Vzz is the tensor's principal value of largest size. A coupling is the size of eQVzz/h, for the isotope's tabulated quadrupole moment Q (Stone, IAEA, INDC(NDS)-0833, 2021). A site's number counts its element's sites in the structure's order.", "The gradient at Pd is what is left of large parts that cancel. In our repeats of gradients over 0.3 × 10²¹ V/m² that passed our other checks, our DFT code's and VASP's sizes differed by over a quarter at 3 of 36 sites of Pd and 12 of 55 of Pt.", "The gradient at Ni is less sure than the known error says. In our repeats of gradients over 0.3 × 10²¹ V/m² that passed our other checks, our DFT code's and VASP's sizes differed by over a quarter at 17 of 48 sites of Ni and 12 of 44 of Ir, against 4% of all others.", "The remaining notes are on the crystal's structure and ground state.", "r²SCAN can give a metal moments that are too large, or that the real one lacks, and can choose the wrong order."], "caution": "Some of these results are doubtful; see the notes after them.", "structure": {"cell": {"a": 2.677, "b": 3.579, "c": 8.016}, "sites": [["V", "1a", 0, 0, 0], ["V", "1h", 0.5, 0.5, 0.5], ["Ni", "2q", 0, 0, 0.3472], ["Pd", "2t", 0.5, 0.5, 0.1747]], "relaxed_in": "r²SCAN", "starting_structure": "a calculated one from the Open Quantum Materials Database"}, "values": {"sites": {"V1": {"Vzz_1e21_V_per_m2": 2.95, "asymmetry": 0.5, "Vzz_axis": "along c (towards a neighbouring Ni)", "isotope": "51V", "quadrupole_coupling_size_MHz": 3.71, "highest_NQR_line_MHz": 0.775}, "V2": {"Vzz_1e21_V_per_m2": -0.82, "asymmetry": 0.21, "Vzz_axis": "along b", "isotope": "51V", "quadrupole_coupling_size_MHz": 1.04, "highest_NQR_line_MHz": 0.221}, "Ni": {"Vzz_1e21_V_per_m2": 2.98, "asymmetry": 0.84, "isotope": "61Ni", "quadrupole_coupling_size_MHz": 11.7, "highest_NQR_line_MHz": 6.5}, "Pd": {"Vzz_1e21_V_per_m2": -4.31, "asymmetry": 0.84, "isotope": "105Pd", "quadrupole_coupling_size_MHz": 68.9, "highest_NQR_line_MHz": 18.7}}}, "ground_state": {"method": "r²SCAN", "program": "our DFT code", "energy_above_hull_meV_per_atom": 49, "magnetic_order": "antiferromagnetic"}, "notes_on_the_results": {"notes": ["By Löwdin's projections, V1's d orbitals hold 3.85 electrons, and dxy + dx²−y² − (dxz + dyz)/2 − dz² is +0.24, with z along the axis of Vzz; V2's d orbitals hold 3.92 electrons, and dxy + dx²−y² − (dxz + dyz)/2 − dz² is +0.03, with z along the axis of Vzz. These counts move charge from anions to cations, so they compare only between sites with like neighbours, and to about 0.03 electron. A positive imbalance makes Vzz more positive, but uneven p orbitals, which aren't counted, often outweigh it.", "At Ni and Pd, a coarser mesh of k-points may change the gradient by up to a quarter, or by 0.04 × 10²¹ V/m² where it is small.", "The gradients are those of the magnetic state, whose order, uneven filling of the orbitals or slight distortion can give a site a gradient or an asymmetry that the structure's symmetry forbids. Where it makes a site's atoms differ, the largest is given. Vzz runs from −0.82 to −0.77 at V2 and from +2.78 to +2.98 at Ni. An NQR line leaves out the hyperfine field of that order, which would split it.", "Where the asymmetry is near 1, Vzz's sign and axis say little.", "The remaining notes are on the crystal's structure and ground state.", "In its magnetic order, a distortion shifts atoms by up to 0.01 Å, which is averaged out in the structure that is given."]}, "run_times": {"this_property": ["Our DFT code, r²SCAN single point with electric field gradients, 2 runs (24 atoms, spin-polarised): 14 min (325 k-points) and 39 min (576 k-points) on 16 vCPUs (Intel Xeon).", "Our DFT code, r²SCAN single point (24 atoms, 384 k-points, spin-polarised): 24 min on 16 vCPUs (Intel Xeon).", "Together these used 21 vCPU-hours."]}}